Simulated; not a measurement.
{"formula": "MgTi2Co2Ir2Al", "space_group": "P-4m2", "property": "altermagnetism and spin splitting", "method": {"name": "r²SCAN", "program": "dft", "known_error": "Its classing of a given order agreed with a second analysis for all 137 antiferromagnets in our tests, so it is as sure as the calculated order and structure."}, "notes": ["In the calculated order, spins are opposed in half of the Co–Co pairs at 4.22 Å and in all at 4.26 Å. The real crystal's pattern can be another.", "The values leave out spin–orbit coupling.", "The remaining notes are on the crystal's structure and ground state.", "r²SCAN puts the magnetic metals Cr, Fe and Co too low in energy beside many of their compounds, so one that has been made can seem unstable, most of all where that element is among its competing phases.", "r²SCAN can give a metal moments that are too large, or that the real one lacks, and can choose the wrong order."], "caution": "Some of these results are doubtful; see the notes after them.", "structure": {"cell": {"a": 4.263, "c": 6.03}, "sites": [["Mg", "1a", 0, 0, 0], ["Ti", "1b", 0.5, 0.5, 0], ["Ti", "1d", 0, 0, 0.5], ["Co", "2g", 0, 0.5, 0.2555], ["Ir", "2g", 0, 0.5, 0.7438], ["Al", "1c", 0.5, 0.5, 0.5]], "relaxed_in": "r²SCAN", "starting_structure": "a calculated one from the Open Quantum Materials Database"}, "values": {"is_altermagnet": false, "largest_spin_moment_within_a_sphere_μB": 1.26, "best_other_order_less_best_altermagnet_meV_per_magnetic_atom": -1.1}, "ground_state": {"method": "r²SCAN", "program": "dft", "energy_above_hull_meV_per_atom": 17, "magnetic_order": "antiferromagnetic"}, "notes_on_the_results": {"notes": ["It isn't an altermagnet, since a translation takes one spin's atoms to the other's, which makes the two spins' bands the same at every k-point. Of the orders that were searched, the best altermagnet lies within 4 meV per Co of it, which is too close to rank. That compares the best order of each sort on the structure and k-points of the search's rougher runs, and so leaves out what each gains by relaxing. The two oppose about the same shares of the near pairs of spins, so a list of orders by those shares may show them as one."]}}